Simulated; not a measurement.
{"formula": "Sc6ZrSn", "space_group": "P4/mmm", "property": "a calculation that gave no result", "of": {"calculation": "the spins' linear response", "settings": {"transition": "Néel", "functional": "r2SCAN"}}, "method": {"name": "the spins' linear response, for the crystal as relaxed in r²SCAN", "program": "dft"}, "caution": "The crystal's structure or ground state is in some doubt; see the notes after the results.", "structure": {"cell": {"a": 6.537, "c": 4.468}, "sites": [["Sc", "2e", 0, 0.5, 0.5], ["Sc", "4j", 0.2446, 0.2446, 0], ["Zr", "1b", 0, 0, 0.5], ["Sn", "1d", 0.5, 0.5, 0.5]], "relaxed_in": "r²SCAN", "starting_structure": "a calculated one from the Alexandria database"}, "ground_state": {"method": "r²SCAN", "program": "dft", "energy_above_hull_meV_per_atom": 95, "magnetic_order": "antiferromagnetic"}, "notes_on_the_results": {"notes": ["The calculation in r²SCAN gave no ordering temperature. The response couldn't be completed, as happens where a moment dies on the finer mesh or the state is unstable, so there are no values.", "The remaining notes are on the crystal's structure and ground state.", "DFT often gives a metal weak moments that the real one lacks, so this one's may not be real.", "In its magnetic order, a distortion strains the crystal by up to 2.5% and shifts atoms by up to 0.03 Å, which is averaged out in the structure that is given."]}, "run_times": {"this_calculation": ["r²SCAN single point (8 atoms, 72 k-points, spin-polarised, light settings): 45 s on 4 vCPUs (Intel Xeon).", "r²SCAN single point with exchange couplings, stopped by an error (8 atoms, 512 k-points, spin-polarised): 7.2 min on 16 vCPUs (Intel Xeon).", "Together these used 2.0 vCPU-hours."]}}